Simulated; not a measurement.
{"formula": "Sc2Ni3Si5", "space_group": "Ibam", "property": "electric field gradients and quadrupole couplings", "method": {"name": "r²SCAN", "program": "our DFT code", "known_error": "In our tests on 74 crystals, 83 quadrupole couplings of various elements lay typically 10% from the measured ones, and within 25% four times in five, though small ones can be far off."}, "notes": ["The gradients are for atoms at rest. Vzz is the tensor's principal value of largest size. A coupling is the size of eQVzz/h, for the isotope's tabulated quadrupole moment Q (Stone, IAEA, INDC(NDS)-0833, 2021). A site's number counts its element's sites in the structure's order."], "caution": "Some of these results are doubtful; see the notes after them.", "values": {"sites": {"Sc": {"Vzz_1e21_V_per_m2": 1.69, "asymmetry": 0.96, "Vzz_axis": "along a", "isotope": "45Sc", "quadrupole_coupling_size_MHz": 9.0, "highest_NQR_line_MHz": 1.74}, "Ni1": {"Vzz_1e21_V_per_m2": -2.62, "asymmetry": 0.45, "isotope": "61Ni", "quadrupole_coupling_size_MHz": 10.3, "highest_NQR_line_MHz": 5.3}, "Ni2": {"Vzz_1e21_V_per_m2": 1.25, "asymmetry": 0.56, "isotope": "61Ni", "quadrupole_coupling_size_MHz": 4.91, "highest_NQR_line_MHz": 2.58}, "Si1": {"Vzz_1e21_V_per_m2": -1.53, "asymmetry": 0.56}, "Si2": {"Vzz_1e21_V_per_m2": -2.61, "asymmetry": 0.85}, "Si3": {"Vzz_1e21_V_per_m2": -3.48, "asymmetry": 0.41}}}, "structure": {"cell": {"a": 9.452, "b": 10.674, "c": 5.496}, "sites": [["Sc", "8j", 0.2324, 0.367, 0], ["Ni", "4a", 0, 0, 0.25], ["Ni", "8j", 0.1149, 0.6352, 0], ["Si", "4b", 0.5, 0, 0.25], ["Si", "8g", 0, 0.2322, 0.25], ["Si", "8j", 0.1565, 0.105, 0]], "relaxed_in": "r²SCAN", "starting_structure": "a guess, made by putting other elements into another crystal's structure, and relaxing or resizing it with learned potentials"}, "ground_state": {"method": "r²SCAN", "program": "our DFT code", "energy_above_hull_meV_per_atom": 0, "magnetic_order": "none"}, "notes_on_the_results": {"notes": ["The gradient at Ni1 and Ni2 is less sure than the known error says. In our repeats of gradients over 0.3 × 10²¹ V/m² that passed our other checks, our DFT code's and VASP's sizes differed by over a quarter at 17 of 48 sites of Ni and 12 of 44 of Ir, against 4% of all others.", "At Ni1, Ni2, Si1, Si2 and Si3, a coarser mesh of k-points may change the gradient by up to a quarter, or by 0.04 × 10²¹ V/m² where it is small.", "Where the asymmetry is near 1, Vzz's sign and axis say little."]}, "run_times": {"this_property": ["Our DFT code, r²SCAN single point with electric field gradients, 2 runs (20 atoms): 16 s (360 k-points) and 27 s (720 k-points) on 16 vCPUs (AMD EPYC)."]}}